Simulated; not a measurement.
{"material": "Si₀.₉₀₆₂₅Sn₀.₀₉₃₇₅/Si₀.₅₉₃₇₅Ge₀.₄₀₆₂₅ on Si₀.₇₅Ge₀.₂₅(001)", "family": "junctions of silicon, germanium and tin", "design": {"substrate": "Si0.75Ge0.25", "face": "001", "first": "Si0.90625Sn0.09375", "second": "Si0.59375Ge0.40625"}, "junction": "Si₀.₉₀₆₂₅Sn₀.₀₉₃₇₅/Si₀.₅₉₃₇₅Ge₀.₄₀₆₂₅ on Si₀.₇₅Ge₀.₂₅(001)", "substrate": "Si0.75Ge0.25", "face": "001", "method": "VASP. Each layer is strained to the substrate's lattice and relaxed in r²SCAN+rVV10. Its band edges are HSE06's, plus the shift that spin–orbit coupling gives the valence edge in r²SCAN. A superlattice of the two, relaxed in r²SCAN, lines them up. An alloy's conduction edge is the centre of its lowest unfolded valley. Its valence edge comes from the centre of its cell's three top levels, split again by the standard three-band formula, with its parents' calculated splitting under this strain and the cell's own strength of spin–orbit coupling.", "check_against_measurements": {"summary": "Against 19 measured junctions on (001), the barrier for holes missed by 0.10 eV on average, which passed narrowly. Most were measured by only one laboratory each, 17 have pure silicon as one side, and only three differ in tin, by up to 10%. The four barriers for electrons all join silicon to alloys with at most 35% germanium, so those in germanium-rich or tin alloys are unchecked, as are junctions of germanium with its tin alloys, the (110) face and the gaps.", "properties": {"barrier for holes": {"bar": "met", "least_change_taken_as_resolved": "0.2 eV"}, "barrier for electrons": {"bar": "missed, with only four measured junctions against the six needed, though those were 0.05 eV off on average", "least_change_taken_as_resolved": "0.2 eV"}}}, "limits": "The atoms are at rest and the interfaces abrupt. Each layer is taken as coherent and uniform, whether or not it could be grown so. This method's gaps are mostly too small, by up to about 0.3 eV in cubic III–V compounds, 0.5 in cubic II–VI ones and 0.9 in ZnO, so it can close a narrow gap that is really open. Against the centre of the top levels in cells of 256 atoms, in r²SCAN without spin–orbit coupling, an alloy's valence edge was mostly within 0.04 eV, but up to 0.12 too low in alloys of very unlike anions, whose highest, partly localised level lay up to 0.18 above it. The small cell also mixes the valleys, so the conduction edge can lie 0.3 eV above the cell's lowest level, and is then uncertain by about 0.1.", "definition": "A barrier is the step in energy that a carrier meets in passing from the first layer into the second, as the mean of the superlattice's two interfaces. For electrons it is the second layer's conduction edge less the first's, and for holes the first layer's valence edge less the second's.", "barriers_eV": {"HSE06": {"electrons": 0.169, "holes": -0.043}, "HSE06 with spin–orbit coupling": {"electrons": 0.169, "holes": -0.036}}, "alignment_as_calculated": "of type II, with electrons in the first layer and holes in the second, whose edges lie 0.78 eV apart, though its smaller barrier is near enough to zero for the method's error to change the type", "first_layer": {"material": "Si0.90625Sn0.09375", "cell": "one special quasirandom structure of 32 atoms", "unstrained_a_by_Vegards_law_A": 5.535, "mean_strain_in_plane_percent": -0.89, "strain_along_growth_axis_percent": 0.58, "mean_tensile_stress_in_plane_GPa": -1.4, "mean_bond_lengths_A": {"Si–Si": 2.36, "Si–Sn": 2.518, "Sn–Sn": 2.683}, "band_gap_eV": {"HSE06": 0.877, "HSE06 with spin–orbit coupling": 0.818}, "HSE06_valleys_above_conduction_edge_eV": {"Δ": [0.0, 0.0, 0.06], "X": [0.07, 0.11, 0.12], "L": [0.89, 0.92, 0.92, 0.92], "Γ": [1.92]}, "splitting_of_top_two_valence_bands_from_its_parents_under_this_strain_eV": 0.061, "small_cells_own_highest_level_above_the_valence_edge_eV": 0.074, "structure_before_relaxing": {"cell_A": [[7.758, 0.0, 0.0], [0.0, 7.758, 0.0], [0.0, 0.0, 11.163]], "symbols": ["Si", "Si", "Si", "Si", "Si", "Si", "Si", "Si", "Si", "Si", "Si", "Si", "Si", "Si", "Si", "Si", "Si", "Si", "Si", "Si", "Si", "Si", "Sn", "Si", "Si", "Si", "Si", "Si", "Si", "Sn", "Si", "Sn"], "positions_A": [[0.0, 0.0, 0.698], [1.94, 0.0, 2.093], [1.94, 1.94, 3.488], [0.0, 1.94, 4.884], [0.0, 0.0, 6.279], [1.94, 0.0, 7.675], [1.94, 1.94, 9.07], [0.0, 1.94, 10.465], [0.0, 3.879, 0.698], [1.94, 3.879, 2.093], [1.94, 5.819, 3.488], [0.0, 5.819, 4.884], [0.0, 3.879, 6.279], [1.94, 3.879, 7.675], [1.94, 5.819, 9.07], [0.0, 5.819, 10.465], [3.879, 0.0, 0.698], [5.819, 0.0, 2.093], [5.819, 1.94, 3.488], [3.879, 1.94, 4.884], [3.879, 0.0, 6.279], [5.819, 0.0, 7.675], [5.819, 1.94, 9.07], [3.879, 1.94, 10.465], [3.879, 3.879, 0.698], [5.819, 3.879, 2.093], [5.819, 5.819, 3.488], [3.879, 5.819, 4.884], [3.879, 3.879, 6.279], [5.819, 3.879, 7.675], [5.819, 5.819, 9.07], [3.879, 5.819, 10.465]]}, "structure_after_relaxing": {"cell_A": [[7.758, 0.0, 0.0], [0.0, 7.758, 0.0], [0.0, 0.0, 11.134]], "symbols": ["Si", "Si", "Si", "Si", "Si", "Si", "Si", "Si", "Si", "Si", "Si", "Si", "Si", "Si", "Si", "Si", "Si", "Si", "Si", "Si", "Si", "Si", "Sn", "Si", "Si", "Si", "Si", "Si", "Si", "Sn", "Si", "Sn"], "positions_A": [[0.042, -0.011, 0.745], [1.921, -0.005, 2.143], [1.921, 1.918, 3.475], [0.021, 1.916, 4.836], [0.025, 0.002, 6.209], [1.921, 0.015, 7.63], [1.932, 1.936, 9.056], [0.132, 1.932, 10.566], [0.021, 3.903, 0.724], [1.919, 3.884, 2.145], [1.937, 5.837, 3.46], [0.035, 5.833, 4.821], [0.134, 3.868, 6.109], [1.916, 3.857, 7.621], [1.831, 5.816, 8.937], [0.034, 5.844, 10.454], [3.844, 0.088, 0.85], [5.84, 0.018, 2.119], [5.838, 1.939, 3.504], [3.858, 1.916, 4.84], [3.858, -0.022, 6.236], [5.841, -0.074, 7.527], [5.806, 1.834, 9.165], [3.731, 1.928, 10.58], [3.858, 3.796, 0.828], [5.838, 3.86, 2.117], [5.818, 5.817, 3.48], [3.841, 5.831, 4.821], [3.739, 3.886, 6.137], [5.833, 3.959, 7.527], [5.949, 5.942, 9.035], [3.866, 5.837, 10.451]]}}, "second_layer": {"material": "Si0.59375Ge0.40625", "cell": "one special quasirandom structure of 32 atoms", "unstrained_a_by_Vegards_law_A": 5.521, "mean_strain_in_plane_percent": -0.63, "strain_along_growth_axis_percent": 0.23, "mean_tensile_stress_in_plane_GPa": -0.8, "mean_bond_lengths_A": {"Ge–Ge": 2.426, "Si–Ge": 2.39, "Si–Si": 2.352}, "band_gap_eV": {"HSE06": 1.004, "HSE06 with spin–orbit coupling": 0.951}, "HSE06_valleys_above_conduction_edge_eV": {"Δ": [0.0, 0.0, 0.05], "X": [0.12, 0.12, 0.15], "L": [0.61, 0.6, 0.62, 0.6], "Γ": [1.83]}, "splitting_of_top_two_valence_bands_from_its_parents_under_this_strain_eV": 0.048, "small_cells_own_highest_level_above_the_valence_edge_eV": 0.005, "structure_before_relaxing": {"cell_A": [[7.758, 0.0, 0.0], [0.0, 7.758, 0.0], [0.0, 0.0, 11.108]], "symbols": ["Ge", "Si", "Si", "Si", "Ge", "Ge", "Si", "Si", "Ge", "Si", "Si", "Si", "Si", "Si", "Si", "Ge", "Ge", "Si", "Ge", "Si", "Si", "Ge", "Ge", "Ge", "Si", "Si", "Si", "Ge", "Si", "Ge", "Ge", "Si"], "positions_A": [[0.0, 0.0, 0.694], [1.94, 0.0, 2.083], [1.94, 1.94, 3.471], [0.0, 1.94, 4.86], [0.0, 0.0, 6.248], [1.94, 0.0, 7.637], [1.94, 1.94, 9.025], [0.0, 1.94, 10.414], [0.0, 3.879, 0.694], [1.94, 3.879, 2.083], [1.94, 5.819, 3.471], [0.0, 5.819, 4.86], [0.0, 3.879, 6.248], [1.94, 3.879, 7.637], [1.94, 5.819, 9.025], [0.0, 5.819, 10.414], [3.879, 0.0, 0.694], [5.819, 0.0, 2.083], [5.819, 1.94, 3.471], [3.879, 1.94, 4.86], [3.879, 0.0, 6.248], [5.819, 0.0, 7.637], [5.819, 1.94, 9.025], [3.879, 1.94, 10.414], [3.879, 3.879, 0.694], [5.819, 3.879, 2.083], [5.819, 5.819, 3.471], [3.879, 5.819, 4.86], [3.879, 3.879, 6.248], [5.819, 3.879, 7.637], [5.819, 5.819, 9.025], [3.879, 5.819, 10.414]]}, "structure_after_relaxing": {"cell_A": [[7.758, 0.0, 0.0], [0.0, 7.758, 0.0], [0.0, 0.0, 11.068]], "symbols": ["Ge", "Si", "Si", "Si", "Ge", "Ge", "Si", "Si", "Ge", "Si", "Si", "Si", "Si", "Si", "Si", "Ge", "Ge", "Si", "Ge", "Si", "Si", "Ge", "Ge", "Ge", "Si", "Si", "Si", "Ge", "Si", "Ge", "Ge", "Si"], "positions_A": [[0.015, 0.026, 0.717], [1.936, 0.003, 2.131], [1.95, 1.948, 3.464], [0.032, 1.971, 4.826], [0.014, -0.007, 6.171], [1.965, -0.0, 7.629], [1.919, 1.971, 8.988], [0.029, 1.945, 10.372], [0.01, 3.854, 0.723], [1.964, 3.878, 2.105], [1.92, 5.812, 3.443], [0.009, 5.786, 4.804], [0.038, 3.886, 6.194], [1.937, 3.878, 7.6], [1.971, 5.786, 8.982], [0.033, 5.814, 10.364], [3.865, -0.031, 0.724], [5.823, -0.02, 2.1], [5.808, 1.951, 3.471], [3.846, 1.944, 4.853], [3.865, 0.025, 6.196], [5.793, 0.004, 7.576], [5.841, 1.948, 9.009], [3.848, 1.973, 10.4], [3.868, 3.907, 0.729], [5.795, 3.9, 2.075], [5.84, 5.808, 3.448], [3.872, 5.816, 4.832], [3.843, 3.855, 6.215], [5.822, 3.874, 7.546], [5.784, 5.809, 9.002], [3.845, 5.786, 10.393]]}}, "superlattice_before_relaxing": {"cell_A": [[7.758, 0.0, 0.0], [0.0, 7.758, 0.0], [0.0, 0.0, 33.303]], "symbols": ["Si", "Si", "Si", "Si", "Si", "Si", "Si", "Si", "Si", "Si", "Si", "Si", "Si", "Si", "Si", "Si", "Si", "Si", "Si", "Si", "Si", "Si", "Sn", "Si", "Si", "Si", "Si", "Si", "Si", "Sn", "Si", "Sn", "Si", "Si", "Si", "Si", "Si", "Si", "Si", "Si", "Si", "Si", "Si", "Si", "Si", "Si", "Si", "Si", "Ge", "Si", "Si", "Si", "Ge", "Ge", "Si", "Si", "Ge", "Si", "Si", "Si", "Si", "Si", "Si", "Ge", "Ge", "Si", "Ge", "Si", "Si", "Ge", "Ge", "Ge", "Si", "Si", "Si", "Ge", "Si", "Ge", "Ge", "Si", "Ge", "Si", "Si", "Si", "Ge", "Si", "Si", "Si", "Ge", "Si", "Ge", "Si", "Si", "Si", "Si", "Ge"], "positions_A": [[0.042, 7.747, 0.745], [1.921, 7.754, 2.143], [1.921, 1.918, 3.475], [0.021, 1.916, 4.836], [0.025, 0.002, 6.209], [1.921, 0.015, 7.63], [1.932, 1.936, 9.056], [0.132, 1.932, 10.566], [0.021, 3.903, 0.724], [1.919, 3.884, 2.145], [1.937, 5.837, 3.46], [0.035, 5.833, 4.821], [0.134, 3.868, 6.109], [1.916, 3.857, 7.621], [1.831, 5.816, 8.937], [0.034, 5.844, 10.454], [3.844, 0.088, 0.85], [5.84, 0.018, 2.119], [5.838, 1.939, 3.504], [3.858, 1.916, 4.84], [3.858, 7.737, 6.236], [5.841, 7.684, 7.527], [5.806, 1.834, 9.165], [3.731, 1.928, 10.58], [3.858, 3.796, 0.828], [5.838, 3.86, 2.117], [5.818, 5.817, 3.48], [3.841, 5.831, 4.821], [3.739, 3.886, 6.137], [5.833, 3.959, 7.527], [5.949, 5.942, 9.035], [3.866, 5.837, 10.451], [0.042, 7.747, 11.88], [1.921, 7.754, 13.277], [1.921, 1.918, 14.61], [0.021, 1.916, 15.971], [0.021, 3.903, 11.858], [1.919, 3.884, 13.279], [1.937, 5.837, 14.594], [0.035, 5.833, 15.955], [3.844, 0.088, 11.984], [5.84, 0.018, 13.253], [5.838, 1.939, 14.639], [3.858, 1.916, 15.975], [3.858, 3.796, 11.962], [5.838, 3.86, 13.251], [5.818, 5.817, 14.614], [3.841, 5.831, 15.955], [0.015, 0.026, 17.419], [1.936, 0.003, 18.832], [1.95, 1.948, 20.165], [0.032, 1.971, 21.527], [0.014, 7.751, 22.873], [1.965, 7.758, 24.33], [1.919, 1.971, 25.69], [0.029, 1.945, 27.074], [0.01, 3.854, 17.425], [1.964, 3.878, 18.807], [1.92, 5.812, 20.144], [0.009, 5.786, 21.506], [0.038, 3.886, 22.895], [1.937, 3.878, 24.301], [1.971, 5.786, 25.683], [0.033, 5.814, 27.066], [3.865, 7.728, 17.426], [5.823, 7.739, 18.801], [5.808, 1.951, 20.172], [3.846, 1.944, 21.555], [3.865, 0.025, 22.898], [5.793, 0.004, 24.277], [5.841, 1.948, 25.71], [3.848, 1.973, 27.101], [3.868, 3.907, 17.43], [5.795, 3.9, 18.776], [5.84, 5.808, 20.149], [3.872, 5.816, 21.533], [3.843, 3.855, 22.917], [5.822, 3.874, 24.248], [5.784, 5.809, 25.703], [3.845, 5.786, 27.094], [0.015, 0.026, 28.486], [1.936, 0.003, 29.9], [1.95, 1.948, 31.233], [0.032, 1.971, 32.595], [0.01, 3.854, 28.492], [1.964, 3.878, 29.874], [1.92, 5.812, 31.212], [0.009, 5.786, 32.573], [3.865, 7.728, 28.493], [5.823, 7.739, 29.869], [5.808, 1.951, 31.24], [3.846, 1.944, 32.622], [3.868, 3.907, 28.498], [5.795, 3.9, 29.844], [5.84, 5.808, 31.217], [3.872, 5.816, 32.601]]}, "superlattice_after_relaxing": {"cell_A": [[7.758, 0.0, 0.0], [0.0, 7.758, 0.0], [0.0, 0.0, 33.303]], "symbols": ["Si", "Si", "Si", "Si", "Si", "Si", "Si", "Si", "Si", "Si", "Si", "Si", "Si", "Si", "Si", "Si", "Si", "Si", "Si", "Si", "Si", "Si", "Sn", "Si", "Si", "Si", "Si", "Si", "Si", "Sn", "Si", "Sn", "Si", "Si", "Si", "Si", "Si", "Si", "Si", "Si", "Si", "Si", "Si", "Si", "Si", "Si", "Si", "Si", "Ge", "Si", "Si", "Si", "Ge", "Ge", "Si", "Si", "Ge", "Si", "Si", "Si", "Si", "Si", "Si", "Ge", "Ge", "Si", "Ge", "Si", "Si", "Ge", "Ge", "Ge", "Si", "Si", "Si", "Ge", "Si", "Ge", "Ge", "Si", "Ge", "Si", "Si", "Si", "Ge", "Si", "Si", "Si", "Ge", "Si", "Ge", "Si", "Si", "Si", "Si", "Ge"], "positions_A": [[-0.016, 7.757, 0.706], [1.939, 7.758, 2.029], [1.947, 1.903, 3.414], [0.029, 1.91, 4.778], [0.03, 0.006, 6.179], [1.919, 0.017, 7.615], [1.931, 1.935, 9.047], [0.139, 1.928, 10.569], [-0.005, 3.875, 0.733], [1.941, 3.871, 2.087], [1.94, 5.846, 3.389], [0.051, 5.835, 4.788], [0.142, 3.86, 6.072], [1.913, 3.854, 7.605], [1.829, 5.817, 8.923], [0.04, 5.851, 10.452], [3.895, 0.013, 0.728], [5.82, -0.003, 2.106], [5.814, 1.934, 3.474], [3.852, 1.91, 4.825], [3.855, 7.733, 6.221], [5.845, 7.685, 7.508], [5.807, 1.831, 9.163], [3.724, 1.924, 10.583], [3.885, 3.861, 0.747], [5.819, 3.874, 2.112], [5.818, 5.815, 3.481], [3.827, 5.835, 4.794], [3.734, 3.887, 6.117], [5.838, 3.957, 7.508], [5.951, 5.945, 9.026], [3.861, 5.843, 10.449], [0.058, 7.747, 11.902], [1.92, 7.754, 13.351], [1.915, 1.958, 14.663], [-0.01, 1.947, 16.009], [0.027, 3.906, 11.852], [1.916, 3.893, 13.291], [1.939, 5.808, 14.668], [-0.016, 5.816, 15.976], [3.826, 0.089, 12.005], [5.838, 0.024, 13.247], [5.844, 1.947, 14.629], [3.889, 1.969, 15.982], [3.852, 3.797, 11.961], [5.841, 3.862, 13.235], [5.817, 5.817, 14.592], [3.893, 5.794, 15.988], [-0.008, -0.005, 17.388], [1.94, 0.002, 18.783], [1.946, 1.949, 20.129], [0.038, 1.973, 21.515], [0.016, 7.749, 22.867], [1.965, 7.758, 24.338], [1.919, 1.972, 25.706], [0.034, 1.945, 27.101], [-0.01, 3.888, 17.392], [1.97, 3.881, 18.755], [1.93, 5.812, 20.112], [0.014, 5.785, 21.483], [0.041, 3.888, 22.889], [1.936, 3.879, 24.308], [1.972, 5.784, 25.7], [0.036, 5.814, 27.093], [3.887, 7.76, 17.377], [5.818, 7.739, 18.796], [5.811, 1.953, 20.164], [3.839, 1.945, 21.538], [3.86, 0.029, 22.895], [5.791, 0.005, 24.282], [5.842, 1.949, 25.73], [3.846, 1.975, 27.132], [3.888, 3.882, 17.37], [5.787, 3.901, 18.763], [5.828, 5.807, 20.141], [3.865, 5.816, 21.53], [3.839, 3.852, 22.915], [5.823, 3.875, 24.253], [5.783, 5.809, 25.722], [3.841, 5.783, 27.125], [0.021, 0.027, 28.523], [1.936, 0.002, 29.959], [1.948, 1.943, 31.312], [0.01, 1.945, 32.668], [0.015, 3.852, 28.53], [1.958, 3.876, 29.939], [1.912, 5.813, 31.289], [-0.01, 5.808, 32.66], [3.859, 7.726, 28.531], [5.824, 7.737, 29.9], [5.809, 1.945, 31.276], [3.869, 1.941, 32.685], [3.863, 3.908, 28.545], [5.8, 3.9, 29.885], [5.848, 5.811, 31.256], [3.891, 5.814, 32.65]]}, "run_times": ["r²SCAN+rVV10 relaxation of a strained layer in VASP, 2 runs (32 atoms): 458 to 1,372 s each on 16 vCPUs (AMD EPYC).", "r²SCAN and HSE06 levels of a strained layer in VASP, 2 runs (32 atoms): 494 to 1,633 s each on 16 vCPUs (AMD EPYC, Intel Xeon).", "r²SCAN levels of a strained layer, without and with spin–orbit coupling, in VASP, 2 runs (32 atoms): 204 to 369 s each on 16 vCPUs (AMD EPYC).", "r²SCAN relaxation of the superlattice in VASP (96 atoms): 804 s on 60 vCPUs (AMD EPYC)."]}